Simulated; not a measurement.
{"formula": "Ca2ZnSnO5", "space_group": "Cmc2_1", "property": "lattice thermal conductivity", "of": {"temperature_K": 600}, "method": {"name": "the phonons' Boltzmann equation with three-phonon, four-phonon and isotope scattering, and wave-like tunnelling between branches, on forces from r²SCAN", "program": "The DFT code, phono3py 4.13 and FourPhonon 1.3, with our own scripts for the force constants", "known_error": "In our test of r²SCAN near 300 K on 7 crystals with such strongly damped phonons, it was typically a factor of 1.4 from the measured value, and mostly too low."}, "notes": ["The crystal is taken as perfectly ordered, and any mixing of its elements on one kind of site, as in a solid solution, would usually lower the conductivity, and greatly if their masses differ widely.", "The conductivity is a mean over directions, for the perfect lattice as it is at 0 K, whether or not that survives to this temperature.", "The force constants were fitted to the forces in 78 randomly displaced supercells, with Born charges found by perturbation theory with r²SCAN.", "The strongest bonds set the cubic forces' share, which says little of a loosely held atom.", "The carriers' medians are weighted by the heat that each mode carries, and that of the free path needn't be the product of the other two. These medians follow whichever modes still carry the heat, so more scattering can raise them.", "The carriers' speed along a direction is only its part that way, and the figures that name no direction are of the mean.", "Branches are counted from the lowest at each wavevector.", "The phonons' mesh has 390 wavevectors, and a listed mode's share of the heat is that of all its equivalent wavevectors together. The modes nearest Γ also stand for the longer waves that the mesh misses, so their shares, and those of the lowest frequencies, depend on the mesh.", "Tunnelling between branches is in the conductivity, and is left out of the shares of the heat and of the medians.", "An element's sites are numbered in the order in which the structure lists them.", "Wavevectors q are in the reciprocal axes of the conventional cell.", "The values leave out spin–orbit coupling.", "The remaining notes are on the crystal's structure and ground state.", "The gap in r²SCAN is typically 20 to 30% too narrow, by our tests."], "caution": "Some of these results are doubtful; see the notes after them.", "structure": {"cell": {"a": 3.209, "b": 13.548, "c": 10.451}, "sites": [["Ca", "4a", 0, 0.1138, 0], ["Ca", "4a", 0, 0.1216, 0.4506], ["Zn", "4a", 0, 0.4904, 0.2413], ["Sn", "4a", 0, 0.228, 0.7044], ["O", "4a", 0, 0.0773, 0.681], ["O", "4a", 0, 0.2747, 0.3356], ["O", "4a", 0, 0.2796, 0.0681], ["O", "4a", 0, 0.3748, 0.6699], ["O", "4a", 0, 0.4977, 0.9277]], "relaxed_in": "r²SCAN", "starting_structure": "a calculated one from the Alexandria database"}, "values": {"conductivity_W_per_m_K": 2.3, "conductivity_by_axis_W_per_m_K": {"a": 3.7, "b": 1.7, "c": 1.4}, "isotopically_pure_conductivity_W_per_m_K": 2.3, "conductivity_in_100_nm_grains_W_per_m_K": 2.1, "conductivity_by_axis_within_one_100_nm_grain_W_per_m_K": {"a": 3.5, "b": 1.6, "c": 1.2}, "frequency_below_which_heat_is_carried_in_100_nm_grains_cm-1": {"50%": 104, "90%": 274}, "percent_of_heat_by_the_lowest_three_branches_in_100_nm_grains": 33, "lattice_thermal_diffusivity_mm2_per_s": 0.73, "isochoric_heat_capacity_MJ_per_m3_K": 3.09, "heat_carriers": {"median_free_path_nm": 3.9, "median_speed_km_per_s": 2.7, "median_lifetime_ps": 1.5, "percent_of_heat_capacity_that_carries_half_the_heat": 2.0}, "heat_carriers_along_the_best_direction": {"median_speed_km_per_s": 2.5, "median_lifetime_ps": 1.2, "percent_of_heat_capacity_that_carries_half_the_heat": 2.4}, "heat_carriers_along_the_worst_direction": {"median_speed_km_per_s": 1.9, "median_lifetime_ps": 2.4, "percent_of_heat_capacity_that_carries_half_the_heat": 0.37}, "frequency_below_which_heat_is_carried_cm-1": {"50%": 90, "90%": 261}, "percent_of_heat_by_frequency_cm-1": {"0 to 50": 20, "50 to 100": 34, "100 to 150": 19, "150 to 200": 10, "200 to 250": 6, "250 to 300": 3, "300 to 350": 2, "350 to 400": 1, "over 400": 5}, "percent_of_heat_by_branch": {"1": 10, "2": 17, "3": 10, "4": 14, "5": 6, "6": 3, "7 to 54": 40}, "modes_that_carry_the_most_heat": [{"branch": 4, "at": "q = (1/13, 0, 0)", "equivalent_wavevectors": 2, "frequency_cm-1": 58, "speed_km_per_s": 6.8, "lifetime_ps": 7.6, "percent_of_heat": 4.2}, {"branch": 1, "at": "q = (0, 0, 1/5)", "equivalent_wavevectors": 2, "frequency_cm-1": 17, "speed_km_per_s": 2.6, "lifetime_ps": 44, "percent_of_heat": 2.6}, {"branch": 2, "at": "q = (0, 1/3, 1/5)", "equivalent_wavevectors": 4, "frequency_cm-1": 33, "speed_km_per_s": 3.1, "lifetime_ps": 12, "percent_of_heat": 2.3}, {"branch": 2, "at": "q = (0, 0, 1/5)", "equivalent_wavevectors": 2, "frequency_cm-1": 24, "speed_km_per_s": 3.6, "lifetime_ps": 19, "percent_of_heat": 2.1}, {"branch": 2, "at": "q = (0, 1/3, 0)", "equivalent_wavevectors": 2, "frequency_cm-1": 29, "speed_km_per_s": 3.4, "lifetime_ps": 14, "percent_of_heat": 2.0}, {"branch": 2, "at": "q = (1/13, 0, 0)", "equivalent_wavevectors": 2, "frequency_cm-1": 28, "speed_km_per_s": 3.5, "lifetime_ps": 13, "percent_of_heat": 1.9}, {"branch": 2, "at": "q = (1/13, 0, 1/5)", "equivalent_wavevectors": 4, "frequency_cm-1": 36, "speed_km_per_s": 3.4, "lifetime_ps": 8.2, "percent_of_heat": 1.8}, {"branch": 4, "at": "q = (1/13, 0, 1/5)", "equivalent_wavevectors": 4, "frequency_cm-1": 65, "speed_km_per_s": 5.1, "lifetime_ps": 2.9, "percent_of_heat": 1.4}], "heat_capacity_weighted_anharmonic_linewidth_percent_of_frequency": 5.6, "cubic_forces_at_classical_thermal_displacements_percent_of_harmonic": 24, "four_phonon_percent_of_heat_carrying_phonons_scattering": 13, "tunnelling_percent_of_conductivity": 28}, "ground_state": {"method": "r²SCAN", "program": "dft", "energy_above_hull_meV_per_atom": 79, "magnetic_order": "none"}, "notes_on_the_results": {"notes": ["The conductivity would be 12% higher without four-phonon scattering, and 3% lower in the relaxation-time approximation.", "Our own correction for the longest sound waves, which phono3py's mesh samples poorly, gives 8% of the conductivity.", "The grains' walls are taken to scatter every phonon. The conductivity in grains includes 0.62 W/(m K) of tunnelling, which was calculated again with the walls' scattering added to the modes' widths. The values by axis within one grain include tunnelling.", "Tunnelling isn't calculated again for the mean values without four-phonon scattering and with one isotope of each element, but is held at 0.62 W/(m K).", "By the fitted force constants, the lowest optical mode at Γ is 43 cm⁻¹, with 44% of its kinetic energy on Ca (25% on Ca1 and 19% on Ca2), 27% on Sn and 26% on O; and the lowest mode of the waves that double the cell, at q = (0, 0, 1/2), is 40 cm⁻¹, moving the atoms mostly along a, with 38% of its kinetic energy on Sn, 24% on Ca (14% on Ca1), 22% on O and 16% on Zn. Under 40 cm⁻¹ the fit can be off by tens of cm⁻¹, and can hide a weak instability. A mode can be low because its atoms are heavy, so these shares needn't show which atom is held most loosely.", "At 600 K its phonons are strongly damped. Heat then also shifts their frequencies, which is left out, and can change the value by a third or more.", "A separate calculation of its harmonic spectrum, by frozen waves, found no imaginary mode at its own wavevectors."]}, "run_times": {"this_property": ["Drawing of randomly displaced supercells: 2 s on 4 vCPUs (Intel Xeon).", "r²SCAN single point, 16 runs: from 13 s (54 atoms, 4 k-points) to 25 s (90 atoms, 2 k-points) on 4 vCPUs (AMD EPYC), summing to 4.9 min.", "r²SCAN single point, 66 runs: from 7 s (72 atoms, 4 k-points) to 24 s (90 atoms, 2×2×2 k-mesh) on 16 vCPUs, summing to 12 min.", "r²SCAN DFPT permittivity and Born charges with their ground state (18 atoms, 80 k-points, further k-points of its own for the field's response): 36 s on 16 vCPUs (AMD EPYC).", "phono3py and FourPhonon, phonon Boltzmann transport with three-phonon scattering and randomly sampled four-phonon processes, after a fit of force constants to given forces (18 atoms, 390 three-phonon q-points): 4.3 min on 16 vCPUs (Intel Xeon).", "Together these used 5.0 vCPU-hours."]}}